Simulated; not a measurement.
{"formula": "SiC", "space_group": "F-43m", "property": "a dopant's or impurity's charge states, levels and formation energy", "of": {"defect": "Bi on Si's site"}, "series": ["Guests on Si's site in SiC (F-43m)", "Bi on Si's site in different crystals"], "results": {"r²SCAN": {"method": {"name": "r²SCAN supercell at one k-point, searched from several starting structures in PBEsol, corrected for its size, and set against HSE06's band edges, with the energies of the states that are stable or nearly so from a larger supercell of 144 atoms", "program": "VASP 6.6.1 for the supercells and the alignment of the band edges, and our DFT code for the host's permittivities, gap in HSE06 and competing phases, with our own scripts for the search, the relaxations and the size correction", "known_error": "As it's run here, 16 levels of single donors were 0.12 eV from measured ones on average, or 39% of their mean depth. It gave no value for 4 more, which may be the harder ones. The tests of the method as it's run here weren't blind: the calculation, and our rules for which values count, were refined after results on those cases had been seen, though nothing was fitted to them. With earlier builds and no larger supercell, a blind test missed our pass mark on 20 donors, whose depths were 0.15 eV from measured ones on average (75% of the mean depth). Formation energies were checked only for 8 interstitial 3d metals in Si, and were 0.43 eV (16%) from measured ones on average, and mostly too low.", "formation_energies": "They are VASP's, all lowered by 0.12 eV, which is our DFT code's difference from it on single points at a charge of +1, each with its own elements. That is because VASP's PAW files here are lighter."}, "values": {"host_band_gap_in_HSE06_eV": 2.23, "stable_charges": [1, 0], "further_charges_may_be_stable": true, "transition_levels": [{"charges": "+1/0", "rests_on": "a hydrogen-like model with r²SCAN's band mass", "above_valence_band_eV": 2.19, "below_conduction_band_eV": 0.04, "kind": "shallow donor"}], "formation_energy_with_fermi_level_at_valence_band_top_eV": {"+1": 3.32, "0": 5.51}, "formation_energy_with_fermi_level_in_mid_gap_eV": 4.44, "growth_for_these_energies": {"favours_the_defect": "most", "chemical_potentials_from_elements_at_0_K_eV": {"Bi": 0.0, "Si": -0.59}, "in_equilibrium_with": ["elemental Bi", "elemental C"]}}, "bader_charges": {"method": "Bader's partition of r²SCAN's density in our DFT code, on VASP's structures and spins, in units of e. They are usually much smaller than formal charges.", "by_the_cell's_charge": {"+1": {"guest": 1.39, "atom_that_it_replaces": 2.89, "nearest_neighbours": [{"element": "C", "count": 4, "mean_charge": -2.39, "in_the_perfect_crystal": -2.89}]}}}, "second_code": {"method": "Our DFT code repeated the stable states in r²SCAN as single points on VASP's structures and spins, with its own PAW files and its own energies of the elements. It then searched each for a lower electronic state, with the spin free and the atoms held. The structures, the band edges, any change in a larger supercell and any hydrogen-like estimate are taken from the first calculation, so those aren't checked.", "formation_energy_from_the_elements_in_mid_gap": {"VASP_eV": 5.14, "dft_eV": 5.03, "difference_as_percent": -2.3}, "search_by_charge": {"+1": "It found no state more than 0.05 eV lower."}}}, "HSE06": {"method": {"name": "HSE06 supercell at one k-point, with the atoms relaxed from where r²SCAN left them after a search in PBEsol, and corrected for its size, with r²SCAN's changes of energy in a larger supercell of 144 atoms", "program": "Our DFT code, after the semilocal runs in VASP 6.6.1, with our own scripts for the search, the relaxations and the size correction", "known_error": "As it's run here, 19 levels of single donors were 0.10 eV from measured ones on average, or 32% of their mean depth. It gave no value for 1 more, which may be the harder ones. The tests of the method as it's run here weren't blind: the calculation, and our rules for which values count, were refined after results on those cases had been seen, though nothing was fitted to them. With an earlier build of VASP, no larger supercell and the atoms held, a blind test missed our pass mark on 20 donors, whose depths were 0.13 eV from measured ones on average (59% of the mean depth)."}, "values": {"host_band_gap_eV": 2.23, "stable_charges": [1, 0], "further_charges_may_be_stable": true, "transition_levels": [{"charges": "+1/0", "rests_on": "a hydrogen-like model with r²SCAN's band mass", "above_valence_band_eV": 2.19, "below_conduction_band_eV": 0.04, "kind": "shallow donor"}]}}, "DD-RSH-CAM": {"method": {"name": "DD-RSH-CAM supercell at one k-point, with the atoms relaxed from where r²SCAN left them after a search in PBEsol, and corrected for its size, with r²SCAN's changes of energy in a larger supercell of 144 atoms", "program": "Our DFT code, after the semilocal runs in VASP 6.6.1, with our own scripts for the search, the relaxations and the size correction", "known_error": "As it's run here, 20 levels of single donors were 0.15 eV from measured ones on average, or 50% of their mean depth, and mostly too deep. The tests of the method as it's run here weren't blind: the calculation, and our rules for which values count, were refined after results on those cases had been seen, though nothing was fitted to them. With an earlier build of VASP, no larger supercell and the atoms held, a blind test missed our pass mark on 17 donors, whose depths were 0.19 eV from measured ones on average (79% of the mean depth)."}, "values": {"host_band_gap_eV": 2.44, "stable_charges": [1, 0], "further_charges_may_be_stable": true, "transition_levels": [{"charges": "+1/0", "rests_on": "a hydrogen-like model with r²SCAN's band mass", "above_valence_band_eV": 2.4, "below_conduction_band_eV": 0.04, "kind": "shallow donor"}]}}}, "agreement": "The functionals r²SCAN, HSE06 and DD-RSH-CAM agree that this defect can turn positive (a donor level), and that it is stable at a charge of +1 and 0. A level counts here however deep it is, and needn't dope the crystal. Further charges may be stable in each. The one level that can be compared is (+1/0): r²SCAN, HSE06 and DD-RSH-CAM make it shallow by the same hydrogen-like model, and differ by under 1% of the gap. These results aren't independent: the hybrids start from r²SCAN's structures and spins, or from each other's, and try no other charge, and r²SCAN takes HSE06's band edges.", "formation_energy_from_the_elements_in_mid_gap": {"about": "The guest comes from its element at 0 K, and any atom that it replaces returns to its own, so no compound limits their chemical potentials. The Fermi level is in the middle of HSE06's gap, and each method has its own lowest charge there. The elements have r²SCAN's structures and magnetic orders in each method, but for weak moments and moves worth under 0.05 eV, and any change that r²SCAN found in a larger supercell is added in each. Unless it's noted otherwise, the r²SCAN and rev-vdW-DF2 values are VASP's, shifted by our DFT code's difference from it on single points in r²SCAN. The HSE06 value comes from the same code and supercells as its levels, with no dispersion forces. The rev-vdW-DF2 value comes from single points in VASP on r²SCAN's structures and spins, at each charge within 0.5 eV of the lowest in r²SCAN. HSE06's and rev-vdW-DF2's formation energies haven't been checked against measurements.", "r²SCAN": {"program": "VASP, shifted towards our DFT code", "charge": 1, "energy_eV": 5.03}, "HSE06": {"program": "our DFT code", "charge": 1, "energy_eV": 4.99, "by_charge_with_fermi_level_at_valence_band_top_eV": {"+1": 3.88}}, "rev-vdW-DF2": {"program": "VASP, shifted towards our DFT code", "charge": 1, "energy_eV": 5.04}, "agreement": {"on_the_sign": "they agree", "spread_eV": 0.05, "spread_as_percent_of_the_mean_size": 1}}, "explaining_quantities": {"about": "These are for the first supercell, and the charges that came out stable, except those whose energy is only an estimate. Each functional relaxes from the last one's structure, and stops once it's predicted to gain under 8 meV more (16 in r²SCAN, after its first step), so distances may be a few hundredths of an Å off its own minimum, or still the last one's. One k-point can split bonds that should be equal, by as much as 6% for a soft centre in a narrow gap, and so a splitting of that size doesn't show a real distortion. A guest's move off its site may be false too. Orbitals are Kohn–Sham ones at the supercell's one k-point, which misses the band edges, and count from that functional's own valence-band top with no correction for the cell's charge, so they aren't transition levels. The nearest atoms needn't all be bonded.", "host_band_edges_on_r²SCAN's_structure_with_the_mean_potentials_aligned": {"r²SCAN": {"valence_band_top_eV": 0.0, "conduction_band_bottom_eV": 1.72}, "HSE06": {"valence_band_top_eV": -0.49, "conduction_band_bottom_eV": 1.74}}, "host_static_permittivity_in_r²SCAN_principal_values": [9.9, 9.9, 9.9], "r²SCAN": {"moments_and_shares": "within VASP's atomic spheres", "nearest_atoms_of_the_replaced_atom_Å": {"C": [1.89, 1.89, 1.89, 1.89]}, "by_charge": {"+1": {"no_atom_moved_in_this_functional": true, "nearest_atoms_Å": {"C": [2.15, 2.15, 2.15, 2.15]}, "guest_off_its_site_Å": 0.0, "largest_move_of_a_host_atom_Å": 0.26, "the_cell's_moment_μB": 0, "highest_filled_orbital": {"eV": -0.17, "percent_on_the_guest": 2}, "lowest_empty_orbital": {"eV": 2.36, "percent_on_the_guest": 10}}}}, "HSE06": {"moments_and_shares": "Hirshfeld's and Voronoi's, in our DFT code", "nearest_atoms_of_the_replaced_atom_Å": {"C": [1.89, 1.89, 1.89, 1.89]}, "by_charge": {"+1": {"nearest_atoms_Å": {"C": [2.13, 2.13, 2.13, 2.13]}, "guest_off_its_site_Å": 0.0, "largest_move_of_a_host_atom_Å": 0.25, "the_cell's_moment_μB": 0, "highest_filled_orbital": {"eV": -0.19, "percent_on_the_guest": 1}, "lowest_empty_orbital": {"eV": 2.9, "percent_on_the_guest": 2}}}}, "DD-RSH-CAM": {"moments_and_shares": "Hirshfeld's and Voronoi's, in our DFT code", "nearest_atoms_of_the_replaced_atom_Å": {"C": [1.89, 1.89, 1.89, 1.89]}, "by_charge": {"+1": {"nearest_atoms_Å": {"C": [2.12, 2.12, 2.12, 2.12]}, "guest_off_its_site_Å": 0.0, "largest_move_of_a_host_atom_Å": 0.24, "the_cell's_moment_μB": 0, "highest_filled_orbital": {"eV": -0.2, "percent_on_the_guest": 1}, "lowest_empty_orbital": {"eV": 3.12, "percent_on_the_guest": 2}}}}}, "structure": {"host": {"relaxed_in": "r²SCAN", "relaxed_by": "our DFT code", "cell": {"a": 4.357}, "sites": [["Si", "4a", 0, 0, 0], ["C", "4c", 0.25, 0.25, 0.25]], "starting_structure": "a measured one from the Crystallography Open Database"}, "defect_in_r²SCAN": {"supercell_vectors_Å": [[0.0, -4.357, 8.713], [8.713, 0.0, 4.357], [-4.357, 8.713, 0.0]], "the_16_nearest_atoms_from_the_guest_by_charge_Å": {"+1": [["C", 1.24, 1.24, 1.24], ["C", -1.24, -1.24, 1.24], ["C", 1.24, -1.24, -1.24], ["C", -1.24, 1.24, -1.24], ["Si", 0.0, -2.23, -2.23], ["Si", -2.23, 0.01, 2.23], ["Si", -2.23, -2.23, 0.0], ["Si", 2.23, 2.23, 0.0], ["Si", 2.23, 0.0, -2.23], ["Si", 0.0, 2.24, 2.23], ["Si", 0.0, -2.23, 2.24], ["Si", -2.24, 0.0, -2.23], ["Si", 2.23, -2.23, 0.0], ["Si", 2.24, 0.0, 2.23], ["Si", -2.23, 2.24, 0.0], ["Si", 0.0, 2.23, -2.24]]}}}, "notes": {"on all the methods": ["Charges from +1 to −1 were calculated, in a supercell of 72 atoms whose images lie 9.7 Å apart. There, at one mean-value k-point, away from Γ, VASP relaxed 13 defect structures with PBEsol, and then, with r²SCAN, the best at each charge that the defect held. A relaxation stops, often at its first step in the second functional, once it is predicted to gain under 4 meV more in the first or 8 meV in the second (16 after its first step), and that gain is counted. One that runs out of steps may have up to 50 meV left. The size correction (after Kumagai and Oba) uses a static permittivity of 9.9. Of the structures in PBEsol, 4 began from random distortions, at a charge of +1. Where PBEsol left other forms near the best there, the lowest few were relaxed in r²SCAN too. That stage found no clearly lower state that is counted.", "Spin–orbit coupling is left out, and could move a level in the 6p shell of Bi by half an eV or more, though hardly one in its 6s shell. At a charge of −1 the extra electrons spread widely from each of the search's usual starting structures that settled in PBEsol, whose conduction band lies too low. So three distorted starting structures were relaxed again at a k-point where that band lies 0.87 eV higher. None gave a settled structure with those electrons localised in the gap. A DX centre isn't ruled out.", "Only the nearest neighbours are listed, so longer bonds may be left out.", "Every value leaves out spin–orbit coupling, which in r²SCAN hardly changes the host's gap.", "The host was relaxed with its symmetry kept. On a coarser k-mesh that both codes took, VASP's gap with the supercell's PAW files differs from our DFT code's in HSE06 by +0.004 eV (+0.2%), and in DD-RSH-CAM by +0.025 eV (+1.0%).", "DD-RSH-CAM's share of exact exchange comes from the electronic permittivity in r²SCAN, and wasn't made self-consistent. Fitted to the screening in the random-phase approximation on r²SCAN's bands, its inverse range is 1.45 Å⁻¹.", "The search can still miss a lower structure. In 91 settled defects of a random sample, twelve further random starting structures at each charge that they held lowered the least energy at some Fermi level by over 0.1 eV in 11, in r²SCAN's first supercell. The median of those falls was 0.4 eV (17% of the gap), and the largest 1.9 eV. Counting unstable charges too, 27 of 424 states fell by over 0.1 eV. This record's values include no such further random structures.", "To scale any error here, 0.1 eV is 4.5% of this crystal's gap in HSE06. The tests and other runs of ours that the methods' notes cite mostly used earlier builds of the programs."], "on r²SCAN": ["Aligned by the mean electrostatic potential, HSE06's valence-band top lies 0.49 eV below r²SCAN's, and its conduction-band bottom 0.01 eV above r²SCAN's, whose gap is 1.72 eV with the supercell's settings. Unless it is said below, a deep level stays put while those edges move, so its depth changes by that edge's shift.", "With r²SCAN, VASP also relaxed the states that are stable or nearly so in a larger supercell, of 144 atoms whose images lie 12.7 Å apart, and corrected them likewise. That changed their energies by −0.02 eV at +1. The results include those changes, while the structures are the first cell's. Any other charge takes the change of the nearest one that was repeated. Counting from the valence-band top, the first cell alone gave (+1/0) shallow, about 0.041 eV from the conduction-band bottom by a hydrogen-like model.", "The level (+1/0) is shallow: no deeper state of its electron was found by a search that began in PBEsol, and a hydrogen-like model with a calculated band mass of 0.29 free-electron masses binds it by roughly 0.041 eV.", "At a charge of +1, it has 4 C at 2.15 Å, where Si had 4 C at 1.89 Å.", "The supercell's shape and volume were held, and the strain around this Bi reaches its images, so the formation energies may be too high or too low.", "The chemical potentials rest on energies at 0 K in r²SCAN, by our DFT code, of the elements, the host and any competing phases, each relaxed within its symmetry and searched for lower magnetic states in small cells. Those phases were picked from lists of known and predicted crystals by earlier calculations and learned potentials' estimates, so one may have been missed. Unmeasured cells that seem to be only the host with a little of the guest weren't counted."], "on HSE06": ["Our DFT code then relaxed the perfect cell and two of the defect's structures in HSE06, on the same lattice. The perfect cell's atoms hardly moved. The valence-band top is the perfect cell's highest level, moved by HSE06's step from its k-point to the true top, and the gap of 2.2 eV is HSE06's by our DFT code.", "At each structure's end our DFT code searched for a lower electronic state, with the net spin free. The atoms were held in that search, so it can miss a state that is lower only once they have moved. For the states that count it found none more than 0.03 eV lower.", "With r²SCAN, VASP also relaxed the states that are stable or nearly so in a larger supercell, of 144 atoms whose images lie 12.7 Å apart, and corrected them likewise. That changed their energies by −0.02 eV at +1. HSE06 wasn't run in that cell, and its energies at those charges are given the same changes. Any other charge takes the change of the nearest one that was repeated.", "As the Fermi level rises through the gap, the defect's charge goes from +1 to 0. (+1/0) is shallow: no deeper state of its electron was found, and a hydrogen-like model with a calculated band mass of 0.29 free-electron masses binds it by roughly 0.041 eV. No negative state was found to be stable in the gap.", "Counting from the valence-band top, the study from r²SCAN's energies, in the same gap, has (+1/0) shallow, about 0.041 eV from the conduction-band bottom by a hydrogen-like model.", "At a charge of +1, it has 4 C at 2.13 Å, where Si had 4 C at 1.89 Å.", "In HSE06 some of the charge is in a band at a charge of 0, so that state is left out.", "The defect's own relaxation in HSE06 gained 0.02 eV at +1.", "These further numbers aren't settled. A state at a charge of 0 isn't counted, since some of the charge is in a band. If it is counted, then by HSE06's own states, at +1 and 0, (+1/0) lies 0.34 eV inside the conduction band. The energy of so spread an electron depends on the cell. At its one k-point, the perfect crystal's lowest empty level lies 0.73 eV above the conduction-band bottom, and the electron gains up to 0.18 eV by exchange with itself.", "A shallow level's depth isn't the hybrid's own, since the model takes the mass and permittivity that the study in r²SCAN used."], "on DD-RSH-CAM": ["Our DFT code then relaxed the perfect cell and two of the defect's structures in DD-RSH-CAM, on the same lattice. The perfect cell's atoms hardly moved. The valence-band top is the perfect cell's highest level, moved by DD-RSH-CAM's step from its k-point to the true top, and the gap of 2.4 eV is DD-RSH-CAM's by our DFT code. DD-RSH-CAM's share of exact exchange falls from 100% at short range to 15% at long range, which is the inverse of the crystal's electronic permittivity, and is half way between at 0.3 Å.", "At each structure's end our DFT code searched for a lower electronic state, with the net spin free. The atoms were held in that search, so it can miss a state that is lower only once they have moved. For the states that count it found none more than 0.03 eV lower.", "With r²SCAN, VASP also relaxed the states that are stable or nearly so in a larger supercell, of 144 atoms whose images lie 12.7 Å apart, and corrected them likewise. That changed their energies by −0.02 eV at +1. DD-RSH-CAM wasn't run in that cell, and its energies at those charges are given the same changes. Any other charge takes the change of the nearest one that was repeated.", "As the Fermi level rises through the gap, the defect's charge goes from +1 to 0. (+1/0) is shallow: no deeper state of its electron was found, and a hydrogen-like model with a calculated band mass of 0.29 free-electron masses binds it by roughly 0.041 eV. No negative state was found to be stable in the gap.", "Counting from the valence-band top, the study from r²SCAN's energies, in HSE06's gap of 2.2 eV, has (+1/0) shallow, about 0.041 eV from the conduction-band bottom by a hydrogen-like model.", "At a charge of +1, it has 4 C at 2.12 Å, where Si had 4 C at 1.89 Å.", "In DD-RSH-CAM some of the charge is in a band at a charge of 0, so that state is left out.", "The defect's own relaxation in DD-RSH-CAM gained 0.01 eV at +1.", "These further numbers aren't settled. A state at a charge of 0 isn't counted, since some of the charge is in a band. If it is counted, then by DD-RSH-CAM's own states, at +1 and 0, (+1/0) lies 0.20 eV inside the conduction band. The energy of so spread an electron depends on the cell. At its one k-point, the perfect crystal's lowest empty level lies 0.74 eV above the conduction-band bottom, and the electron gains up to 0.31 eV by exchange with itself.", "A shallow level's depth isn't the hybrid's own, since the model takes the mass and permittivity that the study in r²SCAN used."]}, "run_times": ["HSE06 single point, with a search for lower states, in our DFT code (72 atoms): 85 s on 8 vCPUs (AMD EPYC).", "HSE06 relaxation, with a search for lower states, in our DFT code (72 atoms): 34 s on 8 vCPUs (AMD EPYC).", "HSE06 band edges of the host in our DFT code (2 atoms): 5 s on 16 vCPUs (AMD EPYC).", "HSE06 relaxation, with a search for lower states, in our DFT code, 2 runs (72 atoms): 11 to 17 s each on one H200.", "DD-RSH-CAM single point, with a search for lower states, in our DFT code (72 atoms): 107 s on 8 vCPUs (AMD EPYC).", "DD-RSH-CAM relaxation, with a search for lower states, in our DFT code (72 atoms): 48 s on 8 vCPUs (AMD EPYC).", "DD-RSH-CAM band edges of the host in our DFT code (2 atoms): 7 s on 16 vCPUs (AMD EPYC).", "DD-RSH-CAM relaxation, with a search for lower states, in our DFT code, 2 runs (72 atoms): 21 to 28 s each on one H200.", "HSE06 single point of a reference in our DFT code, 2 runs (2 atoms): 7 to 22 s each on 8 vCPUs (AMD EPYC).", "r²SCAN single point, with a search for lower states, in our DFT code, 2 runs (72 atoms): 22 to 36 s each on 8 vCPUs (AMD EPYC).", "r²SCAN single point of a reference in our DFT code, 2 runs (2 atoms): 2 to 3 s each on 8 vCPUs (AMD EPYC)."]}